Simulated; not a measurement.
{"formula": "Sc6Ge2SeS3", "space_group": "C2/m", "property": "electric field gradients and quadrupole couplings", "method": {"name": "r²SCAN", "program": "dft", "known_error": "In our tests on 74 crystals, 83 quadrupole couplings of various elements lay typically 10% from the measured ones, and within 25% four times in five, though small ones can be far off."}, "notes": ["The gradients are for atoms at rest. Vzz is the tensor's principal value of largest size. A coupling is the size of eQVzz/h, for the isotope's tabulated quadrupole moment Q (Stone, IAEA, INDC(NDS)-0833, 2021). A site's number counts its element's sites in the structure's order."], "caution": "Some of these results are doubtful; see the notes after them.", "values": {"sites": {"Sc1": {"Vzz_1e21_V_per_m2": 0.37, "asymmetry": 0.37, "Vzz_axis": "at 58° to its shortest bond (to S)", "isotope": "45Sc", "quadrupole_coupling_size_MHz": 1.97, "highest_NQR_line_MHz": 0.417}, "Sc2": {"Vzz_1e21_V_per_m2": 2.12, "asymmetry": 0.17, "Vzz_axis": "along its bonds to S and Se", "isotope": "45Sc", "quadrupole_coupling_size_MHz": 11.3, "highest_NQR_line_MHz": 2.4}, "Sc3": {"Vzz_1e21_V_per_m2": -1.81, "asymmetry": 0.06, "Vzz_axis": "along its bonds to Ge and S", "isotope": "45Sc", "quadrupole_coupling_size_MHz": 9.62, "highest_NQR_line_MHz": 2.06}, "Ge": {"Vzz_1e21_V_per_m2": -0.99, "asymmetry": 0.4, "isotope": "73Ge", "quadrupole_coupling_size_MHz": 4.68, "highest_NQR_line_MHz": 0.769}, "Se": {"Vzz_1e21_V_per_m2": 1.83, "asymmetry": 0.63}, "S1": {"Vzz_1e21_V_per_m2": -1.01, "asymmetry": 0.38, "isotope": "33S", "quadrupole_coupling_size_MHz": 1.69, "highest_NQR_line_MHz": 0.863}, "S2": {"Vzz_1e21_V_per_m2": -1.1, "asymmetry": 0.06, "isotope": "33S", "quadrupole_coupling_size_MHz": 1.84, "highest_NQR_line_MHz": 0.92}}}, "structure": {"cell": {"a": 16.537, "b": 3.782, "c": 7.614, "beta": 103.23}, "sites": [["Sc", "4i", 0.1664, 0, 0.5842], ["Sc", "4i", 0.1701, 0, 0.0905], ["Sc", "4i", 0.4967, 0, 0.7364], ["Ge", "4i", 0.3331, 0, 0.6659], ["Se", "2a", 0, 0, 0], ["S", "2c", 0, 0, 0.5], ["S", "4i", 0.3358, 0, 0.1641]], "relaxed_in": "r²SCAN", "starting_structure": "a calculated one from the Alexandria database"}, "ground_state": {"method": "r²SCAN", "program": "dft", "energy_above_hull_meV_per_atom": 21, "magnetic_order": "none"}, "notes_on_the_results": {"notes": ["At Ge, Se, S1 and S2, a coarser mesh of k-points may change the gradient by up to a quarter, or by 0.04 × 10²¹ V/m² where it is small."]}, "run_times": {"this_property": ["r²SCAN single point with electric field gradients, 2 runs (12 atoms): 13 s (450 k-points) and 23 s (972 k-points) on 16 vCPUs (AMD EPYC)."]}}